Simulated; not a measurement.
{"formula": "MnV5I12", "space_group": "C2/m", "property": "magnetic ground state among collinear orders", "method": {"name": "r²SCAN+U+rVV10 (U = 1.7 eV on Mn and 1 eV on V)", "program": "dft", "known_error": "On oxides and halides with a U in our tests, it told rightly whether a magnet has a net moment or is an antiferromagnet in 158 of 184, missed measured ordered moments by 0.3 μB on average, and gave an order to 10 of 11 that really have none. Its competing phases and elements may have used any of our builds. Put on one zero, their energies agreed within 0.13 meV per atom in nine of ten, but about one magnetic run in fifty ended in another state."}, "notes": ["The moments are spins alone, and a site's is that within a sphere whose radius is about 0.4 of its atom's shortest bond.", "A label such as V1 counts that element's sites, in the structure's order.", "The values with spin–orbit coupling rest on a further run, with no atom moved and the spins started along c. All the others leave it out.", "In our tests on five chlorides and bromides, the gap in r²SCAN with a U was up to 1.5 eV too narrow."], "caution": "Some of these results are doubtful; see the notes after them.", "structure": {"cell": {"a": 7.113, "b": 12.32, "c": 13.731, "beta": 99.94}, "sites": [["Mn", "2a", 0, 0, 0], ["V", "2d", 0, 0.5, 0.5], ["V", "4g", 0, 0.3333, 0], ["V", "4h", 0, 0.1666, 0.5], ["I", "4i", 0.127, 0, 0.381], ["I", "4i", 0.2983, 0, 0.8793], ["I", "8j", 0.1271, 0.3333, 0.3812], ["I", "8j", 0.2095, 0.1693, 0.1207]], "relaxed_in": "r²SCAN+U+rVV10 (U = 1.7 eV on Mn and 1 eV on V)", "starting_structure": "a guess, made by putting other elements into another crystal's structure, and relaxing or resizing it with learned potentials"}, "values": {"magnetic_order": "ferromagnetic", "kind_of_order_is_decided_in_this_method": false, "net_moment_μB_per_formula_unit": 20.0, "magnetisation_T": 0.39, "site_moments_μB": {"Mn": 4.64, "V1": 2.72, "V2": 2.71, "V3": 2.72, "I1": -0.03, "I3": -0.03}, "with_spin_orbit": {"sizes_of_spin_moments_μB": {"Mn": 4.64, "V": 2.71}, "net_spin_moment_μB_per_formula_unit": 20.01}, "without_it_on_the_same_k_points": {"sizes_of_spin_moments_μB": {"Mn": 4.64, "V": 2.71}, "net_spin_moment_μB_per_formula_unit": 20.0}, "list_of_orders": [{"order": "parallel spins", "energy_meV_per_magnetic_atom": 0}, {"order": "spins opposed in none of the V1–V3 pairs at 4.11 Å, none of the Mn–V2 pairs at 4.11 Å and half of the Mn–V1 pairs at 7.17 Å", "energy_meV_per_magnetic_atom": 0.2}, {"order": "spins opposed in none of the V1–V3 pairs at 4.11 Å, none of the Mn–V2 pairs at 4.11 Å and all of the Mn–V1 pairs at 7.17 Å", "energy_meV_per_magnetic_atom": 0.4}, {"order": "Mn opposed to V (spins opposed in none of the V1–V3 pairs at 4.11 Å, all of the Mn–V2 pairs at 4.11 Å and all of the Mn–V1 pairs at 7.17 Å)", "energy_meV_per_magnetic_atom": 0.7}, {"order": "spins opposed in all of the V1–V3 pairs at 4.11 Å, none of the Mn–V2 pairs at 4.11 Å and all of the Mn–V1 pairs at 7.17 Å", "energy_meV_per_magnetic_atom": 2.7}]}, "ground_state": {"method": "r²SCAN+U+rVV10", "program": "dft", "energy_above_hull_meV_per_atom": 0}, "notes_on_the_results": {"notes": ["By their coarse meshes of k-points, the list's energies can be several meV off.", "The magnetic order is undecided, since the lowest states are too close to rank with confidence. One of them has opposed spins and no net moment, and the values are for another.", "No state is clearly lower than this one, of those found from 52 collinear starts. The list's distances and energies, per Mn or V atom, are from rougher runs with fewer k-points, on the structure relaxed from parallel spins. With the two compared states relaxed and with the full k-points, the best other state (spins opposed in 1/3 of the V1–V3 pairs at 4.11 Å, 1/3 of Mn–V2 at 4.11 Å and none of Mn–V1 at 7.17 Å) lies 0.5 meV per Mn or V atom lower. That is so slight that parallel spins are shown by convention. The best other state turns over less often than the simplest orders do, as with two layers up and two down, or unevenly, as with one spin in four. Against parallel spins, the lowest of the simplest lies at +0.2 meV per Mn or V atom with the full k-points. The gap depends on the order: in r²SCAN+U+rVV10 and on the same k-points, another state, with opposed spins and no net moment, has a gap that is 0.14 eV wider. The list leaves out further states, from +0.9 up."]}}